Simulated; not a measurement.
{"formula": "ZrCo2", "space_group": "Fd-3m", "property": "relaxed structure and ground state", "method": {"name": "r²SCAN+D3", "program": "dft", "in_general": "The crystal is relaxed with density functional theory in a plane-wave PAW code, using r²SCAN+D3, with spin. That is r²SCAN, a meta-GGA functional, with the D3(BJ) correction for dispersion forces. DFT starts from a learned potential's guess (PET-MAD or PET-OMat) where that lies near the starting structure, and from the starting structure too where the guess goes far. A few collinear magnetic orders are tried wherever a moment survives, and the relaxation keeps the starting symmetry unless such an order lowers it. All this is at 0 K, for perfectly ordered crystals, without zero-point energy, spin–orbit coupling or a Hubbard U. D3 adds an attraction between pairs of atoms, whose strength goes by their elements and their numbers of neighbours. It is used with Becke–Johnson damping and without its three-body term. D4 has one, but its pair terms differ too, since they depend on charges and have other fitted numbers. In the binding between layers, chains or molecules, that difference outweighed the triples in about half of 38 crystals that we compared. For some elements the pairs' strength can change abruptly with the number of neighbours, which put steps of up to 75 meV per atom in the energies of their measured crystals as we scaled the cells. Such steps turned up with Cr, Mn, Fe, Co, Ni, Ge, Mo, Tc, Ru, Pd, In, Sn, W, Re, Tl and Pb, though seldom with some of them.", "caveats": ["In our tests, without D3, r²SCAN made most magnetic metals' net moments too large, a few by over half. A weak moment can be several times too large, and even a large one may not be real.", "r²SCAN puts the magnetic metals Cr, Fe and Co too low in energy beside many of their compounds, so one that has been made can seem unstable, most of all where that element is among its competing phases. In our tests, the formation energies of CoSb, Co₂P, Zr₂Co, HfCo₂, FeGe, FeSi and Cr₃Si lay about 0.1 to 0.2 eV per atom above measured ones, but those of Pt's alloys with Cr or Fe (CrPt₃, FePt, FePt₃ and Fe₃Pt) lay about as far below."]}, "notes": ["r²SCAN puts the magnetic metals Cr, Fe and Co too low in energy beside many of their compounds, so one that has been made can seem unstable, most of all where that element is among its competing phases. In our tests, the formation energies of CoSb, Co₂P, Zr₂Co, HfCo₂, FeGe, FeSi and Cr₃Si lay about 0.1 to 0.2 eV per atom above measured ones, but those of Pt's alloys with Cr or Fe (CrPt₃, FePt, FePt₃ and Fe₃Pt) lay about as far below.", "In our tests, without D3, r²SCAN made most magnetic metals' net moments too large, a few by over half. A weak moment can be several times too large, and even a large one may not be real.", "The dispersion term of r²SCAN+D3 can change abruptly with an atom's number of neighbours. As we scaled measured crystals' cells, this put steps of up to 15 meV per atom in the energies of some with Co. We didn't check this crystal or its elements' references for such a step. One could make its cell and energy wrong."], "structure": {"origin_choice": 2, "cell": {"a": 6.909}, "sites": [["Zr", "8a", 0.125, 0.125, 0.125], ["Co", "16d", 0.5, 0.5, 0.5]], "relaxed_in": "r²SCAN+D3", "starting_structure": "a measured one from the Crystallography Open Database", "before_relaxation": {"space_group": "Fd-3m", "origin_choice": 2, "cell": {"a": 6.933}, "sites": [["Zr", "8a", 0.125, 0.125, 0.125], ["Co", "16d", 0.5, 0.5, 0.5]]}}, "values": {"volume_Å3_per_atom": 13.74, "density_g_per_cm3": 8.42, "formation_energy_eV_per_atom": -0.227, "band_gap_eV": 0.0, "magnetic_order": "ferromagnetic", "net_spin_moment_μB_per_formula_unit": 2.01, "largest_atomic_spin_moment_μB": 1.36}, "measured": ["Measured at an unlisted temperature: a = 6.933 Å (Journal of Alloys and Compounds 356, 69, 2003; COD 1532069). The relaxed volume is 1.0% smaller."], "notes_on_the_results": {"notes": ["Relaxed ZrCo₂: space group Fd-3m, 6 atoms in the primitive cell, 13.74 Å³ per atom, 8.42 g/cm³", "Neighbours: Zr has 12 Co at 2.86 Å and 4 Zr at 2.99 Å. Co has 6 Co at 2.44 Å and 6 Zr at 2.86 Å [icosahedron].", "Formation energy: −0.227 eV per atom, from ω-Zr (space group P6/mmm; r²SCAN+D3 puts this form 16 meV per atom lower than hcp Zr) and ferromagnetic fcc Co (space group Fm-3m; r²SCAN+D3 puts this form 24 meV per atom lower than hcp Co).", "Magnetism: ferromagnetic, with a net moment of 2.01 μB per formula unit (μ₀M = 0.567 T). The moments within atomic spheres, whose radii are about 0.4 of each atom's shortest bond and so grow with it, are Zr −0.33, Co 1.36 μB. The opposed moments on Zr are too small to count in the order's name, and over 0.5 μB they would make it ferrimagnetic.", "This is the lowest state found from seven collinear starts. On the structure relaxed from parallel spins, rougher runs with fewer k-points give the states these energies in meV per Co, by the share of Co–Co pairs that are opposed: parallel, 0; 1/4 at 2.44 Å and half at 4.23 Å, +51; 1/3 at 2.44 Å and 2/3 at 4.23 Å, +83; 2/3 at 2.44 Å and 1/3 at 4.23 Å, +106. With each relaxed and with the full k-points, the best other state lies 44 meV per Co higher. The list leaves out further states, from +107 up.", "Band gap (r²SCAN+D3): none, so it is a metal. The density of states at the Fermi level, averaged over about 0.1 eV, is 0.62 per eV per atom. Its spin polarisation is 37%, in favour of the majority spin."]}, "run_times": {"this_calculation": ["r²SCAN+D3 single point, 10 runs: from 4 s (6 atoms, 5×5×5 k-mesh, spin-polarised) to 54 s (12 atoms, 216 k-points, spin-polarised, light settings) on 4 vCPUs, summing to 2.4 min.", "r²SCAN+D3 single point (12 atoms, 500 k-points, spin-polarised): 12 s on 16 vCPUs (AMD EPYC).", "r²SCAN+D3 relaxation (6 atoms, 8×8×8 k-mesh, spin-polarised, 5 steps): 8 s on 4 vCPUs (AMD EPYC).", "r²SCAN+D3 relaxation, 3 runs (spin-polarised): from 9 s (6 atoms, 8×8×8 k-mesh, 2 steps) to 22 s (12 atoms, 256 k-points, 7 steps) on 16 vCPUs, summing to 41 s.", "r²SCAN+D3 single point (6 atoms, 7×7×7 k-mesh, spin-polarised, light settings): 4 s on 4 vCPUs (AMD EPYC).", "r²SCAN+D3 single point with band energies (6 atoms, 10×10×10 k-mesh, bands at 108 k-points, spin-polarised): 11 s on 4 vCPUs (AMD EPYC).", "s-dftd3, D3 dispersion energies at several volumes (6 atoms): 1 s on 4 vCPUs (AMD EPYC).", "Together these used 25 vCPU-minutes."]}}